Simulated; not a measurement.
{"formula": "Ba5(PO4)3Br", "space_group": "P6_3/m", "property": "effective masses", "method": {"name": "r²SCAN without spin–orbit coupling or phonons, as the bare bands' conductivity masses, averaged over each edge's carriers at 300 K", "program": "The DFT code and BoltzTraP2 26.3.1", "known_error": "We have no test on bands as narrow as its holes', whose masses depend strongly on the functional, and whose real carriers often hop as small polarons, while in our tests the electrons' masses of 12 semiconductors were 8% off HSE06's."}, "notes": ["A carrier's mass is the harmonic mean over directions.", "The distance to the next band is the least at one k-point, among the states within 0.1 eV of the edge.", "The remaining notes are on the crystal's structure and ground state.", "The gap in r²SCAN is typically 20 to 30% too narrow, by our tests."], "structure": {"cell": {"a": 10.384, "c": 7.681}, "sites": [["Ba", "4f", "1/3", "2/3", 0.0017], ["Ba", "6h", 0.0147, 0.2678, 0.25], ["P", "6h", 0.4096, 0.3703, 0.25], ["O", "6h", 0.131, 0.653, 0.25], ["O", "6h", 0.5397, 0.1221, 0.25], ["O", "12i", 0.0892, 0.3598, 0.5862], ["Br", "2b", 0, 0, 0]], "relaxed_in": "r²SCAN", "starting_structure": "a measured one from the Crystallography Open Database"}, "values": {"electron_mass_mₑ": 0.68, "electron_masses_by_direction_mₑ": {"in the ab plane": 0.94, "along c": 0.44}, "electron_density_of_states_mass_mₑ": 0.64, "effective_density_of_conduction_states_at_300_K_per_cm3": 1.3e+19, "conduction_bottom_at": "Γ", "distance_to_the_next_conduction_band_eV": 0.15, "hole_mass_mₑ": 8.6, "hole_masses_by_direction_mₑ": {"in the ab plane": 14, "along c": 4.8}, "hole_density_of_states_mass_mₑ": 12, "effective_density_of_valence_states_at_300_K_per_cm3": 1e+21, "valence_top_at": "M", "distance_to_the_next_valence_band_eV": 0.0}, "ground_state": {"method": "r²SCAN", "program": "dft", "energy_above_hull_meV_per_atom": 0, "magnetic_order": "none"}, "run_times": {"this_property": ["r²SCAN single point with band energies, 5 runs (42 atoms, 3×3×3 k-mesh): from 15 s (bands at 16 k-points) to 2.0 min (bands at 320 k-points) on 16 vCPUs (AMD EPYC), summing to 5.9 min.", "BoltzTraP2, band interpolation and Boltzmann transport (42 atoms, 22 bands, 174 irreducible k-points): 5 s on 4 vCPUs (AMD EPYC).", "Together these used 95 vCPU-minutes."]}}